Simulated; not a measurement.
{"material": "amorphous Y₂O₃ on Si", "family": "amorphous insulators on silicon, germanium and other cubic channels", "design": {"channel": "Si", "host": "Y", "guest": null, "share": 0.3, "nitrogen": 0}, "what": "one periodic stack of amorphous Y₂O₃ and Si(001), with two interfaces", "formula": "Y44O82Si88", "method": "A stack is periodic, with two abrupt interfaces on Si(001), and has no native oxide, interlayer, hydrogen or fixed charge. The insulator has just enough extra anions to take the electrons of the faces' cut bonds. The insulator was melted and quenched between the faces by the learned potential PET-MAD, with every mass set to 25 u, under restraints that keep the channel whole, its back bonds free of anions, the anions apart and the film unpolarised. Then r²SCAN relaxed it for up to about eight steps at one k-point, with the channel's inner planes held, and lined up the two sides by the potentials at their atoms. The insulator's edges are medians over 6 cells of the glass alone, which PET-MAD quenched and r²SCAN relaxed. They are from PBE0 with 1/ε∞ of exact exchange, in one snapshot of PET-MAD's zero-point and 300 K vibrations. The channel's edges are HSE06's at r²SCAN's lattice, with the valence edge raised as spin–orbit coupling raises r²SCAN's. The code is our DFT code, but for the channel's lattice and spin–orbit shift and the glass's ε∞, which are VASP's.", "check_against_measurements": {"summary": "This method failed its check, against internal photoemission from one group on 12 channels and photoemission from seven groups on silicon. Between channels, a change in the insulator's conduction edge over the channel's valence edge was 0.68 eV off (root mean square), where 0.5 was allowed and predicting no change gives 0.70. A change of insulator was 0.69 eV off for electrons, against 0.64, and 0.87 for holes, against 0.92. Without silica, both were about twice as far off as predicting no change. Against internal photoemission, the conduction edges of insulators other than silica lay 0.5 eV too low on silicon, on average, and 0.5 eV too high on germanium. Barriers for holes were 0.7 eV too high on average, and Al₂O₃'s and HfO₂'s on silicon 0.9 to 2.3 eV too high. Nine of the alloy channels weren't compared, SiGe among them. The channel's gap, which the barrier for electrons subtracts, is unchecked, as are the density, the permittivity and the bonds.", "properties": {}}, "caveats": ["The potential feels no long-range field, and it sets where the ions near the interface end up, and so the interface's dipole. Melting eight pairs again in r²SCAN moved their mean barriers by up to 0.7 eV, and the standard errors leave that out.", "A stack has a gap if r²SCAN gives it over 0.3 eV at its one k-point. The others are averaged in, and the mean is unsound if they are the majority.", "By our own rule, a cell is partly crystallised if its cations' strongest Bragg peak is over half a perfect crystal's. Glassy ones have 0.15 to 0.4 of it, and some lie between.", "The hybrid's gaps of these glasses can miss those of real films by about 2 eV either way. Silica's is 9.9 eV against a measured 8.9 (Afanas'ev and Stesmans, 2000)."], "against_photoemission": "In this design's mean, the insulator's conduction edge over the channel's valence edge is 0.16 eV below the median of 2 series of measurements (whose values span 0.4 eV), and the barrier for holes is 0.18 eV below the median of 2 series of measurements (whose values span 0.8 eV).", "this_stack": {"electron_barrier_ev": 1.206, "hole_barrier_ev": 3.14, "r2scan_gap_at_one_k_point_ev": 1.234}, "mean_of_all_stacks": {"electron_barrier_ev": 1.638, "hole_barrier_ev": 2.708, "percent_with_a_gap": 100.0}, "partly_crystallised": false, "strongest_bragg_peak_of_the_cations": 0.304, "mean_atom_of_the_channel_faces": {"bonds_to_insulator_anions": 2.0, "bonds_to_insulator_cations": 0.0, "bonds_along_the_face": 0.0, "share_with_under_four_bonds": 0.0}, "largest_force_left_ev_angstrom": 0.185, "quench_ps": 14.1, "structure_from_learned_potential": {"lattice_angstrom": [[10.88, 0.0, 0.0], [0.0, 10.88, 0.0], [0.0, 0.0, 31.444]], "sites_fractional": [["Si", 0.9701, 0.9831, 0.4322], ["Si", 0.2786, 0.2494, 0.4374], ["Si", 0.9742, 0.4807, 0.4376], ["Si", 0.2658, 0.7758, 0.4341], ["Si", 0.4817, 0.9803, 0.4339], ["Si", 0.7602, 0.2752, 0.4397], ["Si", 0.4634, 0.4842, 0.4332], ["Si", 0.7735, 0.7624, 0.4283], ["Si", 0.1251, 0.3671, 0.3971], ["Si", 0.3808, 0.1226, 0.3886], ["Si", 0.1216, 0.8803, 0.3903], ["Si", 0.3634, 0.6271, 0.3899], ["Si", 0.6232, 0.3824, 0.3932], ["Si", 0.8628, 0.1307, 0.3929], ["Si", 0.6256, 0.8746, 0.3902], ["Si", 0.8802, 0.6181, 0.3881], ["Si", 0.0003, 0.2482, 0.3494], ["Si", 0.2498, 0.0015, 0.3462], ["Si", 0.003, 0.749, 0.3462], ["Si", 0.241, 0.4949, 0.3482], ["Si", 0.5045, 0.2525, 0.3472], ["Si", 0.7469, 0.0025, 0.3468], ["Si", 0.4992, 0.7474, 0.3471], ["Si", 0.7473, 0.5001, 0.3464], ["Si", 0.125, 0.125, 0.3027], ["Si", 0.375, 0.375, 0.3027], ["Si", 0.125, 0.625, 0.3027], ["Si", 0.375, 0.875, 0.3027], ["Si", 0.625, 0.125, 0.3027], ["Si", 0.875, 0.375, 0.3027], ["Si", 0.625, 0.625, 0.3027], ["Si", 0.875, 0.875, 0.3027], ["Si", 0.0, 0.0, 0.2595], ["Si", 0.25, 0.25, 0.2595], ["Si", 0.0, 0.5, 0.2595], ["Si", 0.25, 0.75, 0.2595], ["Si", 0.5, 0.0, 0.2595], ["Si", 0.75, 0.25, 0.2595], ["Si", 0.5, 0.5, 0.2595], ["Si", 0.75, 0.75, 0.2595], ["Si", 0.125, 0.375, 0.2162], ["Si", 0.375, 0.125, 0.2162], ["Si", 0.125, 0.875, 0.2162], ["Si", 0.375, 0.625, 0.2162], ["Si", 0.625, 0.375, 0.2162], ["Si", 0.875, 0.125, 0.2162], ["Si", 0.625, 0.875, 0.2162], ["Si", 0.875, 0.625, 0.2162], ["Si", 0.0, 0.25, 0.173], ["Si", 0.25, 0.0, 0.173], ["Si", 0.0, 0.75, 0.173], ["Si", 0.25, 0.5, 0.173], ["Si", 0.5, 0.25, 0.173], ["Si", 0.75, 0.0, 0.173], ["Si", 0.5, 0.75, 0.173], ["Si", 0.75, 0.5, 0.173], ["Si", 0.125, 0.125, 0.1297], ["Si", 0.375, 0.375, 0.1297], ["Si", 0.125, 0.625, 0.1297], ["Si", 0.375, 0.875, 0.1297], ["Si", 0.625, 0.125, 0.1297], ["Si", 0.875, 0.375, 0.1297], ["Si", 0.625, 0.625, 0.1297], ["Si", 0.875, 0.875, 0.1297], ["Si", 0.0027, 0.0007, 0.0861], ["Si", 0.2525, 0.2458, 0.0851], ["Si", 0.0072, 0.4971, 0.0853], ["Si", 0.2481, 0.7503, 0.0863], ["Si", 0.5083, 0.9958, 0.0845], ["Si", 0.7514, 0.2459, 0.0868], ["Si", 0.4968, 0.5049, 0.0886], ["Si", 0.7529, 0.748, 0.0844], ["Si", 0.1284, 0.3684, 0.0397], ["Si", 0.39, 0.1295, 0.0423], ["Si", 0.1358, 0.8854, 0.0425], ["Si", 0.3726, 0.6231, 0.0437], ["Si", 0.6279, 0.3843, 0.0491], ["Si", 0.8765, 0.1206, 0.0418], ["Si", 0.6282, 0.8661, 0.0372], ["Si", 0.8942, 0.6327, 0.0422], ["Si", 0.9712, 0.2695, 0.9975], ["Si", 0.2816, 0.9924, 0.999], ["Si", 0.008, 0.7729, 0.9966], ["Si", 0.2812, 0.4734, 0.9993], ["Si", 0.5001, 0.2796, 0.0019], ["Si", 0.7822, 0.972, 0.9972], ["Si", 0.4682, 0.7613, 0.9965], ["Si", 0.7668, 0.4948, 0.0078], ["Y", 0.6518, 0.0391, 0.5378], ["O", 0.4352, 0.7052, 0.5566], ["O", 0.8903, 0.8674, 0.985], ["O", 0.3789, 0.0567, 0.7441], ["Y", 0.3208, 0.0141, 0.5212], ["O", 0.7783, 0.4026, 0.7783], ["O", 0.0392, 0.8989, 0.7687], ["O", 0.9079, 0.4568, 0.9083], ["O", 0.4439, 0.6272, 0.8637], ["O", 0.9366, 0.8938, 0.632], ["Y", 0.9314, 0.5467, 0.8499], ["Y", 0.9805, 0.509, 0.5479], ["O", 0.4695, 0.09, 0.8801], ["O", 0.6053, 0.4229, 0.8871], ["Y", 0.8149, 0.609, 0.7468], ["O", 0.9929, 0.5644, 0.7807], ["Y", 0.1897, 0.5999, 0.6465], ["O", 0.2522, 0.1699, 0.4795], ["Y", 0.3111, 0.5867, 0.5279], ["O", 0.3728, 0.8754, 0.988], ["O", 0.4828, 0.5447, 0.4806], ["O", 0.1385, 0.0262, 0.6972], ["O", 0.1465, 0.5694, 0.8667], ["Y", 0.9267, 0.8624, 0.9075], ["O", 0.0415, 0.3395, 0.8432], ["Y", 0.5342, 0.3379, 0.5168], ["O", 0.5235, 0.3902, 0.7385], ["O", 0.4717, 0.9795, 0.5637], ["O", 0.4719, 0.6968, 0.9499], ["O", 0.7155, 0.8071, 0.8979], ["Y", 0.6633, 0.4491, 0.6111], ["O", 0.5721, 0.2138, 0.5684], ["Y", 0.9792, 0.3481, 0.7732], ["O", 0.0544, 0.3222, 0.5487], ["Y", 0.6167, 0.6235, 0.9067], ["Y", 0.6973, 0.2992, 0.7164], ["O", 0.3675, 0.8828, 0.4485], ["O", 0.8398, 0.0788, 0.5603], ["O", 0.1006, 0.4161, 0.6478], ["Y", 0.534, 0.6075, 0.7002], ["O", 0.5452, 0.1789, 0.6816], ["O", 0.2676, 0.1371, 0.5726], ["O", 0.9333, 0.301, 0.7093], ["Y", 0.1027, 0.4033, 0.9146], ["O", 0.7528, 0.1952, 0.8823], ["O", 0.7187, 0.5001, 0.6951], ["Y", 0.5977, 0.4565, 0.81], ["O", 0.5601, 0.9066, 0.8234], ["O", 0.8556, 0.3727, 0.9948], ["O", 0.9399, 0.712, 0.5513], ["Y", 0.7552, 0.3423, 0.9277], ["O", 0.0606, 0.7495, 0.9489], ["Y", 0.4834, 0.0946, 0.8053], ["O", 0.816, 0.983, 0.8435], ["O", 0.9461, 0.7492, 0.8509], ["Y", 0.8301, 0.089, 0.6303], ["O", 0.0377, 0.1355, 0.6191], ["Y", 0.9073, 0.4547, 0.6627], ["Y", 0.8368, 0.0163, 0.7724], ["Y", 0.1579, 0.0634, 0.7674], ["O", 0.3003, 0.248, 0.653], ["O", 0.3711, 0.4072, 0.5514], ["O", 0.1386, 0.9308, 0.5488], ["O", 0.6403, 0.989, 0.6317], ["Y", 0.1047, 0.2246, 0.6782], ["O", 0.998, 0.2452, 0.9474], ["Y", 0.4349, 0.7536, 0.81], ["O", 0.5743, 0.244, 0.9587], ["O", 0.1599, 0.7902, 0.6669], ["O", 0.2636, 0.2966, 0.8919], ["O", 0.0497, 0.01, 0.8874], ["Y", 0.1135, 0.7489, 0.808], ["O", 0.5714, 0.6365, 0.7729], ["Y", 0.9758, 0.8505, 0.6994], ["O", 0.3897, 0.3741, 0.9837], ["Y", 0.2479, 0.316, 0.8241], ["O", 0.0156, 0.5545, 0.48], ["O", 0.3632, 0.5661, 0.6707], ["O", 0.2141, 0.7298, 0.4806], ["Y", 0.4617, 0.2848, 0.899], ["O", 0.7554, 0.0223, 0.9503], ["O", 0.6536, 0.4753, 0.544], ["Y", 0.5144, 0.8243, 0.6101], ["O", 0.2633, 0.1154, 0.8237], ["Y", 0.9391, 0.1553, 0.8623], ["O", 0.6813, 0.8224, 0.5618], ["O", 0.7672, 0.2975, 0.6445], ["Y", 0.6574, 0.0138, 0.8906], ["O", 0.3835, 0.3592, 0.4501], ["O", 0.2426, 0.0497, 0.9546], ["O", 0.6911, 0.227, 0.4818], ["Y", 0.6123, 0.6626, 0.5242], ["O", 0.8847, 0.8581, 0.4465], ["O", 0.9299, 0.6505, 0.6882], ["Y", 0.1486, 0.9593, 0.6202], ["O", 0.2808, 0.7759, 0.7671], ["O", 0.1658, 0.5592, 0.576], ["Y", 0.6131, 0.9934, 0.7013], ["Y", 0.3896, 0.2592, 0.7149], ["O", 0.187, 0.2738, 0.7509], ["O", 0.8021, 0.8087, 0.7588], ["Y", 0.0333, 0.8097, 0.505], ["Y", 0.8207, 0.7431, 0.6053], ["O", 0.6548, 0.1143, 0.7626], ["O", 0.7025, 0.5322, 0.9633], ["O", 0.7117, 0.7027, 0.4688], ["O", 0.0167, 0.0159, 0.4799], ["O", 0.2587, 0.8277, 0.8594], ["Y", 0.2803, 0.6706, 0.9045], ["O", 0.5078, 0.8164, 0.6948], ["O", 0.2264, 0.525, 0.9547], ["O", 0.5178, 0.0316, 0.4806], ["O", 0.3513, 0.9478, 0.639], ["O", 0.7333, 0.5963, 0.8404], ["Y", 0.3144, 0.8781, 0.7047], ["Y", 0.4469, 0.1225, 0.6161], ["Y", 0.7403, 0.7918, 0.8267], ["O", 0.9759, 0.1481, 0.7915], ["O", 0.8227, 0.0153, 0.7011], ["O", 0.4517, 0.3035, 0.8238], ["O", 0.8714, 0.3745, 0.4522], ["Y", 0.2206, 0.3305, 0.5883], ["Y", 0.0245, 0.1282, 0.5421], ["O", 0.6246, 0.6481, 0.6289], ["Y", 0.2515, 0.0215, 0.8868], ["O", 0.848, 0.5283, 0.602]]}, "structure_after_r2scan": {"lattice_angstrom": [[10.88, 0.0, 0.0], [0.0, 10.88, 0.0], [0.0, 0.0, 31.444]], "sites_fractional": [["Si", 0.9677, 0.9846, 0.4325], ["Si", 0.2749, 0.2508, 0.4348], ["Si", 0.9736, 0.4869, 0.4359], ["Si", 0.2591, 0.7814, 0.4331], ["Si", 0.477, 0.9843, 0.4343], ["Si", 0.7553, 0.288, 0.4379], ["Si", 0.4588, 0.4856, 0.4304], ["Si", 0.7687, 0.7629, 0.4291], ["Si", 0.1222, 0.3697, 0.3963], ["Si", 0.3796, 0.124, 0.3876], ["Si", 0.1173, 0.8845, 0.3893], ["Si", 0.359, 0.6313, 0.3891], ["Si", 0.6207, 0.3883, 0.3909], ["Si", 0.8599, 0.1348, 0.394], ["Si", 0.6223, 0.8769, 0.3913], ["Si", 0.8773, 0.6229, 0.3875], ["Si", 0.9985, 0.2481, 0.349], ["Si", 0.2499, 0.0016, 0.3456], ["Si", 0.0023, 0.75, 0.3456], ["Si", 0.2405, 0.4954, 0.3474], ["Si", 0.5045, 0.2532, 0.3463], ["Si", 0.7467, 0.0029, 0.3474], ["Si", 0.4991, 0.7489, 0.347], ["Si", 0.7484, 0.502, 0.3452], ["Si", 0.125, 0.125, 0.3027], ["Si", 0.375, 0.375, 0.3027], ["Si", 0.125, 0.625, 0.3027], ["Si", 0.375, 0.875, 0.3027], ["Si", 0.625, 0.125, 0.3027], ["Si", 0.875, 0.375, 0.3027], ["Si", 0.625, 0.625, 0.3027], ["Si", 0.875, 0.875, 0.3027], ["Si", 0.0, 0.0, 0.2595], ["Si", 0.25, 0.25, 0.2595], ["Si", 0.0, 0.5, 0.2595], ["Si", 0.25, 0.75, 0.2595], ["Si", 0.5, 0.0, 0.2595], ["Si", 0.75, 0.25, 0.2595], ["Si", 0.5, 0.5, 0.2595], ["Si", 0.75, 0.75, 0.2595], ["Si", 0.125, 0.375, 0.2162], ["Si", 0.375, 0.125, 0.2162], ["Si", 0.125, 0.875, 0.2162], ["Si", 0.375, 0.625, 0.2162], ["Si", 0.625, 0.375, 0.2162], ["Si", 0.875, 0.125, 0.2162], ["Si", 0.625, 0.875, 0.2162], ["Si", 0.875, 0.625, 0.2162], ["Si", 0.0, 0.25, 0.173], ["Si", 0.25, 0.0, 0.173], ["Si", 0.0, 0.75, 0.173], ["Si", 0.25, 0.5, 0.173], ["Si", 0.5, 0.25, 0.173], ["Si", 0.75, 0.0, 0.173], ["Si", 0.5, 0.75, 0.173], ["Si", 0.75, 0.5, 0.173], ["Si", 0.125, 0.125, 0.1297], ["Si", 0.375, 0.375, 0.1297], ["Si", 0.125, 0.625, 0.1297], ["Si", 0.375, 0.875, 0.1297], ["Si", 0.625, 0.125, 0.1297], ["Si", 0.875, 0.375, 0.1297], ["Si", 0.625, 0.625, 0.1297], ["Si", 0.875, 0.875, 0.1297], ["Si", 0.0038, 0.998, 0.0861], ["Si", 0.2533, 0.2453, 0.0848], ["Si", 0.0068, 0.4975, 0.0855], ["Si", 0.2487, 0.7498, 0.0855], ["Si", 0.5071, 0.9947, 0.0841], ["Si", 0.7512, 0.2454, 0.0872], ["Si", 0.4974, 0.5037, 0.088], ["Si", 0.7514, 0.7478, 0.0845], ["Si", 0.1281, 0.3697, 0.0398], ["Si", 0.3872, 0.1257, 0.0411], ["Si", 0.1343, 0.8825, 0.0409], ["Si", 0.3727, 0.6213, 0.0423], ["Si", 0.6264, 0.38, 0.0485], ["Si", 0.8727, 0.1159, 0.043], ["Si", 0.6257, 0.8634, 0.0364], ["Si", 0.8891, 0.6293, 0.0425], ["Si", 0.9721, 0.2622, 0.0009], ["Si", 0.2818, 0.9872, 0.9967], ["Si", 0.9987, 0.7699, 0.9979], ["Si", 0.2807, 0.4733, 0.9978], ["Si", 0.4983, 0.2757, 0.0014], ["Si", 0.7771, 0.972, 0.9966], ["Si", 0.4681, 0.7563, 0.9943], ["Si", 0.7686, 0.486, 0.0075], ["Y", 0.6198, 0.0158, 0.5425], ["O", 0.4131, 0.686, 0.5545], ["O", 0.8874, 0.8704, 0.9841], ["O", 0.3573, 0.0469, 0.7431], ["Y", 0.2864, 0.0106, 0.5195], ["O", 0.7575, 0.3907, 0.775], ["O", 0.1041, 0.8597, 0.7569], ["O", 0.9178, 0.4346, 0.9078], ["O", 0.4732, 0.6225, 0.8553], ["O", 0.9038, 0.8947, 0.6335], ["Y", 0.9485, 0.5303, 0.8505], ["Y", 0.9529, 0.506, 0.5439], ["O", 0.4681, 0.0767, 0.8763], ["O", 0.6046, 0.4125, 0.8874], ["Y", 0.8051, 0.598, 0.7462], ["O", 0.9828, 0.5407, 0.7799], ["Y", 0.1657, 0.611, 0.6379], ["O", 0.2532, 0.1757, 0.4783], ["Y", 0.2892, 0.5759, 0.5218], ["O", 0.3736, 0.8704, 0.9855], ["O", 0.4712, 0.5444, 0.4782], ["O", 0.0958, 0.0333, 0.6941], ["O", 0.1719, 0.5399, 0.8578], ["Y", 0.9354, 0.8515, 0.9072], ["O", 0.0338, 0.32, 0.8398], ["Y", 0.5142, 0.3237, 0.515], ["O", 0.4871, 0.4056, 0.7215], ["O", 0.4294, 0.9612, 0.5629], ["O", 0.4774, 0.6926, 0.9468], ["O", 0.7243, 0.798, 0.8968], ["Y", 0.6427, 0.447, 0.6108], ["O", 0.5402, 0.1968, 0.5662], ["Y", 0.9582, 0.3317, 0.7713], ["O", 0.0245, 0.318, 0.5473], ["Y", 0.6307, 0.6168, 0.9068], ["Y", 0.6701, 0.3023, 0.712], ["O", 0.3613, 0.8877, 0.4475], ["O", 0.8084, 0.0668, 0.5613], ["O", 0.0866, 0.4236, 0.6445], ["Y", 0.5191, 0.6045, 0.6994], ["O", 0.5165, 0.1786, 0.6768], ["O", 0.2357, 0.1289, 0.5731], ["O", 0.9134, 0.3046, 0.706], ["Y", 0.1082, 0.3796, 0.9197], ["O", 0.7535, 0.1851, 0.8788], ["O", 0.7066, 0.5001, 0.6933], ["Y", 0.6008, 0.4545, 0.8157], ["O", 0.5886, 0.9138, 0.8135], ["O", 0.8556, 0.3631, 0.9943], ["O", 0.9114, 0.7097, 0.55], ["Y", 0.7569, 0.3274, 0.9271], ["O", 0.0471, 0.7354, 0.9505], ["Y", 0.4639, 0.0939, 0.8033], ["O", 0.8242, 0.9681, 0.8445], ["O", 0.9643, 0.734, 0.8505], ["Y", 0.7998, 0.0802, 0.6317], ["O", 0.0061, 0.137, 0.6176], ["Y", 0.89, 0.4572, 0.6601], ["Y", 0.7796, 0.0176, 0.7724], ["Y", 0.1474, 0.0567, 0.7632], ["O", 0.2742, 0.2464, 0.6505], ["O", 0.344, 0.398, 0.5473], ["O", 0.112, 0.9234, 0.5518], ["O", 0.6059, 0.9793, 0.6291], ["Y", 0.0793, 0.2277, 0.6759], ["O", 0.0066, 0.2304, 0.952], ["Y", 0.4653, 0.749, 0.7982], ["O", 0.5702, 0.2403, 0.9574], ["O", 0.1253, 0.7909, 0.6622], ["O", 0.2641, 0.288, 0.8906], ["O", 0.0537, 0.9999, 0.8864], ["Y", 0.1356, 0.7178, 0.8042], ["O", 0.6037, 0.6249, 0.7711], ["Y", 0.9547, 0.8494, 0.7008], ["O", 0.3875, 0.3704, 0.984], ["Y", 0.2359, 0.3214, 0.8235], ["O", 0.017, 0.5598, 0.4788], ["O", 0.3425, 0.6525, 0.6637], ["O", 0.2061, 0.7398, 0.48], ["Y", 0.4601, 0.2706, 0.8972], ["O", 0.7446, 0.0229, 0.9499], ["O", 0.6272, 0.4665, 0.5443], ["Y", 0.4741, 0.8037, 0.6081], ["O", 0.2488, 0.1128, 0.8223], ["Y", 0.9391, 0.1363, 0.8575], ["O", 0.6489, 0.8111, 0.5623], ["O", 0.7426, 0.2955, 0.6428], ["Y", 0.6599, 0.0022, 0.8877], ["O", 0.3803, 0.3599, 0.4465], ["O", 0.2487, 0.0443, 0.9513], ["O", 0.6799, 0.248, 0.4793], ["Y", 0.5946, 0.6525, 0.5218], ["O", 0.8803, 0.8604, 0.4467], ["O", 0.9126, 0.6481, 0.6865], ["Y", 0.1266, 0.964, 0.6227], ["O", 0.3021, 0.7001, 0.7654], ["O", 0.1405, 0.5589, 0.5696], ["Y", 0.5657, 0.9931, 0.6987], ["Y", 0.3645, 0.2537, 0.7117], ["O", 0.1677, 0.268, 0.7485], ["O", 0.8262, 0.8068, 0.7603], ["Y", 0.019, 0.803, 0.5056], ["Y", 0.7957, 0.7433, 0.6052], ["O", 0.6177, 0.1328, 0.7588], ["O", 0.7101, 0.5213, 0.9616], ["O", 0.7121, 0.6999, 0.4704], ["O", 0.0178, 0.0141, 0.4805], ["O", 0.2673, 0.8109, 0.8558], ["Y", 0.3056, 0.6483, 0.8956], ["O", 0.4947, 0.8083, 0.7146], ["O", 0.2327, 0.5202, 0.9509], ["O", 0.5125, 0.0337, 0.4812], ["O", 0.337, 0.9391, 0.646], ["O", 0.7497, 0.5807, 0.8436], ["Y", 0.2878, 0.8282, 0.7056], ["Y", 0.4175, 0.1125, 0.6147], ["Y", 0.7665, 0.7763, 0.8271], ["O", 0.9487, 0.1248, 0.7856], ["O", 0.7766, 0.0108, 0.7025], ["O", 0.4453, 0.3012, 0.8214], ["O", 0.868, 0.3853, 0.4516], ["Y", 0.1941, 0.3268, 0.5847], ["Y", 0.9899, 0.1221, 0.5442], ["O", 0.5992, 0.6443, 0.6314], ["Y", 0.2522, 0.0069, 0.8839], ["O", 0.8249, 0.5285, 0.6]]}, "definitions": "The barrier for holes is the channel's valence edge less the insulator's, and that for electrons is the insulator's conduction edge less the channel's. By our own rule, the glass's valence edge passes over one filled level for every 20 anions, which in oxides usually puts it 0.2 to 0.7 eV under the highest, and with nitrogen can put it further. Its conduction edge passes over up to as many empty levels that are spread over fewer than ten atoms.", "run_times": ["r²SCAN and HSE06 on the channel's crystal in our DFT code (8 atoms): 26 s on 16 vCPUs (Intel Xeon).", "melt, quench and vibrations of the glass with PET-MAD, 6 runs (100 atoms): 794 to 1,457 s each on 4 vCPUs (AMD EPYC, Intel Xeon).", "r²SCAN relaxation of the glass in our DFT code, 6 runs (100 atoms): 71 to 793 s each on 16 vCPUs (AMD EPYC, Intel Xeon).", "levels of the glass in our DFT code, once with HSE06 and twice with dielectric-dependent PBE0, 6 runs (100 atoms): 268 to 374 s each on 16 vCPUs (AMD EPYC, Intel Xeon).", "melt and quench of the insulator on the channel with PET-MAD, 10 runs (214 atoms): 526 to 1,783 s each on 16 vCPUs (AMD EPYC, Intel Xeon).", "r²SCAN relaxation of the stack in our DFT code, 10 runs (214 atoms): 92 to 303 s each on 16 vCPUs (AMD EPYC, Intel Xeon)."]}